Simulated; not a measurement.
{"formula": "Sb2Se3", "space_group": "Pnma", "property": "Seebeck coefficient against doping and temperature", "of": {"carriers": "electrons"}, "method": {"name": "Boltzmann equation at a constant relaxation time, on HSE06's bands with spin–orbit coupling, as our own script fitted them to its levels and r²SCAN's", "program": "The DFT code and BoltzTraP2 26.3.1", "known_error": "In our only tests with gaps over 1 eV in r²SCAN, on three oxides and TiCoSb, whose gaps reach 2.2 eV, it fell short of all 14 measured coefficients, typically by a third. Our checks add no k-points between the lines that a note describes, so a value can occasionally be off by several times what they show, above all where many bands cross near an edge, as in a supercell."}, "notes": ["Each mass is that of one parabolic band with as many electrons and the same conductivity or Seebeck coefficient.", "While one sign of carrier conducts, the coefficient depends on how the relaxation time changes with energy, and not on its length. The second set of values has scattering in proportion to the density of states, which in doped crystals missed measurements by more, nearly always falling short, and sometimes had the wrong sign.", "The highest power factor is sought among the dopings of 10¹⁷ to 10²¹ per cm³ that give the coefficient the carriers' own sign, and leave the Fermi level within 0.5 eV of the gap.", "Doping only moves the Fermi level in the static crystal's bands, which is crude at 10²¹ per cm³. Phonon drag and polarons are left out, and whether the crystal can be so doped or so heated isn't calculated.", "The remaining notes are on the crystal's structure and ground state.", "Without spin–orbit coupling, a narrow gap in r²SCAN+rVV10 of a compound of Sb, Te, Hg or Tl can be too wide as well as too narrow."], "caution": "Some of these results are doubtful; see the notes after them.", "structure": {"cell": {"a": 12.011, "b": 3.989, "c": 11.603}, "sites": [["Sb", "4c", 0.0302, 0.25, 0.1709], ["Sb", "4c", 0.3552, 0.25, 0.9615], ["Se", "4c", 0.0531, 0.25, 0.6287], ["Se", "4c", 0.2104, 0.25, 0.306], ["Se", "4c", 0.3721, 0.25, 0.5542]], "relaxed_in": "r²SCAN+rVV10", "starting_structure": "a measured one from the Crystallography Open Database"}, "values": {"net_doping_per_cm3": [1e+18, 1e+19, 1e+20, 1e+21], "seebeck_coefficient_microvolt_per_K": {"300 K": [-500, -304, -125, -24], "600 K": [-579, -381, -189, -48], "900 K": [-623, -428, -233, -75]}, "seebeck_coefficient_with_scattering_by_density_of_states_microvolt_per_K": {"300 K": [-443, -251, -95, 9], "600 K": [-534, -337, -149, 3], "900 K": [-577, -380, -186, -15]}, "seebeck_coefficient_by_axis_microvolt_per_K": {"a": {"300 K": [-467, -273, -108, -54], "600 K": [-584, -388, -211, -116], "900 K": [-675, -483, -298, -165]}, "b": {"300 K": [-505, -310, -129, -15], "600 K": [-582, -384, -191, -33], "900 K": [-622, -425, -229, -55]}, "c": {"300 K": [-487, -291, -112, -55], "600 K": [-564, -367, -176, -88], "900 K": [-617, -426, -235, -114]}}, "conductivity_over_relaxation_time_1e18_per_ohm_m_s": {"300 K": [0.076, 0.76, 7.1, 39], "600 K": [0.066, 0.65, 6.2, 37], "900 K": [0.056, 0.55, 5.3, 34]}, "conductivity_over_relaxation_time_by_axis_1e18_per_ohm_m_s": {"a": {"300 K": [0.0096, 0.092, 0.69, 7.0], "600 K": [0.0071, 0.07, 0.65, 7.3], "900 K": [0.0069, 0.069, 0.68, 8.0]}, "b": {"300 K": [0.17, 1.7, 17, 92], "600 K": [0.15, 1.5, 15, 85], "900 K": [0.13, 1.3, 12, 75]}, "c": {"300 K": [0.046, 0.45, 3.9, 18], "600 K": [0.035, 0.35, 3.2, 19], "900 K": [0.029, 0.28, 2.6, 19]}}, "undoped_seebeck_coefficient_microvolt_per_K": {"600 K": -535, "900 K": -380}, "undoped_seebeck_coefficient_with_scattering_by_density_of_states_microvolt_per_K": {"600 K": -878, "900 K": -602}, "undoped_seebeck_coefficient_by_axis_microvolt_per_K": {"a": {"600 K": -40, "900 K": -147}, "b": {"600 K": -830, "900 K": -553}, "c": {"600 K": 104, "900 K": 44}}, "undoped_conductivity_over_relaxation_time_1e18_per_ohm_m_s": {"600 K": 4.2e-05, "900 K": 0.0046}, "undoped_conductivity_over_relaxation_time_by_axis_1e18_per_ohm_m_s": {"a": {"600 K": 6.3e-06, "900 K": 0.00071}, "b": {"600 K": 8.5e-05, "900 K": 0.0095}, "c": {"600 K": 3.5e-05, "900 K": 0.0035}}, "undoped_carriers_of_each_sign_per_cm3": {"600 K": 460000000000000.0, "900 K": 6e+16}, "fermi_level_above_the_conduction_band_bottom_eV": {"300 K": [-0.08, -0.02, 0.06, 0.3], "600 K": [-0.23, -0.1, 0.03, 0.29], "900 K": [-0.39, -0.21, -0.02, 0.27]}, "conductivity_mass_in_electron_masses": {"300 K": [0.37, 0.37, 0.4, 0.72], "600 K": [0.43, 0.43, 0.46, 0.76], "900 K": [0.51, 0.51, 0.54, 0.83]}, "seebeck_mass_in_electron_masses": {"300 K": [1.1, 1.1, 1.0, 0.78], "600 K": [0.97, 0.97, 0.94, 0.81], "900 K": [0.93, 0.93, 0.91, 0.86]}, "highest_power_factor_over_relaxation_time_1e10_W_per_m_K2_s": {"300 K": 12, "600 K": 22, "900 K": 31}, "doping_at_that_power_factor_per_cm3": {"300 K": 7e+19, "600 K": 1e+20, "900 K": 2e+20}, "seebeck_coefficient_at_that_power_factor_microvolt_per_K": {"300 K": -156, "600 K": -170, "900 K": -172}, "gap_of_these_bands_eV": 1.31}, "ground_state": {"method": "r²SCAN+rVV10", "program": "dft", "energy_above_hull_meV_per_atom": 0, "magnetic_order": "none"}, "notes_on_the_results": {"notes": ["The bands are r²SCAN's, corrected by a fit to HSE06's own levels at 34 k-points. Near the edges the fit misses a point that is left out of it by about 5 meV, on average.", "The bands have a gap of 1.31 eV, against a gap of 1.05 eV in r²SCAN with spin–orbit coupling.", "The sums count the calculated bands' states within 1.2 eV of the band edges, with BoltzTraP2's limit on the Fermi function's argument (fd._FD_XMAX) set to 60. For the second set, our script finds the mean squared velocity at each energy in bins of 0.005 meV, on up to eight randomly shifted k-meshes.", "BoltzTraP2 interpolated the bands from 336 k-points that symmetry leaves distinct, and misses further points near the edges by about 2 meV. The crystal's lattice planes lie up to 12.0 Å apart, so each k-point near a band edge was put on a line of 12 across the zone, at right angles to those planes. As a check, the sums were repeated with lines of half as many, and with a Fourier series that is smoother from one line to the next, each time with other random shifts. That changes the given tables of Seebeck coefficients and conductivities by 5% or less, with a coefficient's size taken as at least 86 μV/K and at most 500.", "The undoped values hang on the gap, and the coefficient above all on the assumption that electrons and holes have the same relaxation time. At 600 and 900 K they hold only for a perfect crystal, since a real one's defects can outnumber so few carriers. At 300 K so few carriers cross the gap that they aren't given.", "The values without an axis are for grains of all orientations side by side. It can conduct under 5% as well along a as it does at best, so the coefficient there is of little use, and a few carriers of the other sign can set it."]}, "run_times": {"this_property": ["r²SCAN single point (20 atoms, 20 k-points): 16 s on 4 vCPUs (AMD EPYC).", "r²SCAN single point (20 atoms, 84 k-points): 13 s on 16 vCPUs (AMD EPYC).", "r²SCAN single point with band energies, 3 runs (20 atoms, 20 k-points): from 10 s (bands at 41 k-points) to 18 s (bands at 59 k-points) on 16 vCPUs (AMD EPYC), summing to 44 s.", "r²SCAN+SOC single point with band energies, 12 runs (20 atoms, 20 k-points): from 20 s (bands at 4 k-points) to 2.0 min (bands at 39 k-points) on 16 vCPUs, summing to 13 min.", "Gaussian-process model of a hybrid's correction to the bands, 3 runs: 1 to 2 s each on 4 vCPUs (AMD EPYC), summing to 5 s.", "HSE06+SOC single point with band energies, 5 runs (20 atoms, 6 k-points, bands at 6 k-points, light settings): 2.1 to 3.4 min each on 32 vCPUs (AMD EPYC), summing to 15 min.", "BoltzTraP2, band interpolation and Boltzmann transport, 3 runs (20 atoms, 19 bands): from 8 s (336 irreducible k-points) to 11 s (273 irreducible k-points) on 4 vCPUs (AMD EPYC), summing to 27 s.", "Together these used 12 vCPU-hours."]}}